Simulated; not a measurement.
{"formula": "C22H14Br2N2", "space_group": "Pnc2", "property": "electric field gradients and quadrupole couplings", "method": {"name": "r²SCAN+rVV10", "program": "dft", "known_error": "In our tests on 74 crystals, 83 quadrupole couplings of various elements lay typically 10% from the measured ones, and within 25% four times in five, though small ones can be far off."}, "notes": ["The gradients are for atoms at rest. Vzz is the tensor's principal value of largest size. A coupling is the size of eQVzz/h, for the isotope's tabulated quadrupole moment Q (Stone, IAEA, INDC(NDS)-0833, 2021). A site's number counts its element's sites in the structure's order.", "Our tests had no ²H, and no ¹⁴N in a molecule. Where water or a CH₃, NH₃ or NH₄ group turns, a measured coupling is an average, and can be far smaller.", "The remaining notes are on the crystal's structure and ground state.", "In a crystal of molecules, the gap in r²SCAN+rVV10 was typically 35 to 45% narrower than by G₀W₀ in our tests."], "structure": {"cell": {"a": 7.677, "b": 11.118, "c": 10.311}, "sites": [["C", "4c", 0.0465, 0.1409, 0], ["C", "4c", 0.0423, 0.6387, 0.2694], ["C", "4c", 0.0602, 0.0522, 0.0967], ["C", "4c", 0.0908, 0.6387, 0.3999], ["C", "4c", 0.1717, 0.232, 0.9977], ["C", "4c", 0.168, 0.6326, 0.1729], ["C", "4c", 0.1976, 0.0636, 0.1841], ["C", "4c", 0.2678, 0.6365, 0.4321], ["C", "4c", 0.3163, 0.1574, 0.1733], ["C", "4c", 0.3436, 0.6284, 0.205], ["C", "4c", 0.393, 0.6319, 0.335], ["H", "4c", 0.0948, 0.1387, 0.744], ["H", "4c", 0.1279, 0.6296, 0.0722], ["H", "4c", 0.1623, 0.1979, 0.4246], ["H", "4c", 0.3073, 0.64, 0.5331], ["H", "4c", 0.4248, 0.1646, 0.2404], ["H", "4c", 0.4425, 0.6245, 0.1301], ["H", "4c", 0.4702, 0.13, 0.8609], ["N", "4c", 0.3035, 0.2406, 0.0809], ["Br", "4c", 0.2342, 0.553, 0.8154]], "relaxed_in": "r²SCAN+rVV10", "starting_structure": "a measured one from the Crystallography Open Database"}, "values": {"sites": {"C1": {"Vzz_1e21_V_per_m2": 2.66, "asymmetry": 0.3}, "C2": {"Vzz_1e21_V_per_m2": 2.88, "asymmetry": 0.18}, "C3": {"Vzz_1e21_V_per_m2": 2.26, "asymmetry": 0.37}, "C4": {"Vzz_1e21_V_per_m2": 2.18, "asymmetry": 0.68}, "C5": {"Vzz_1e21_V_per_m2": 2.69, "asymmetry": 0.55}, "C6": {"Vzz_1e21_V_per_m2": 2.97, "asymmetry": 0.17}, "C7": {"Vzz_1e21_V_per_m2": -3.24, "asymmetry": 0.66}, "C8": {"Vzz_1e21_V_per_m2": 2.81, "asymmetry": 0.19}, "C9": {"Vzz_1e21_V_per_m2": 2.55, "asymmetry": 0.66}, "C10": {"Vzz_1e21_V_per_m2": 3.31, "asymmetry": 0.04}, "C11": {"Vzz_1e21_V_per_m2": 3.02, "asymmetry": 0.12}, "H1": {"Vzz_1e21_V_per_m2": 2.85, "asymmetry": 0.07, "isotope": "2H", "quadrupole_coupling_size_MHz": 0.197, "highest_NQR_line_MHz": 0.151}, "H2": {"Vzz_1e21_V_per_m2": 2.91, "asymmetry": 0.06, "isotope": "2H", "quadrupole_coupling_size_MHz": 0.201, "highest_NQR_line_MHz": 0.154}, "H3": {"Vzz_1e21_V_per_m2": 2.78, "asymmetry": 0.07, "isotope": "2H", "quadrupole_coupling_size_MHz": 0.192, "highest_NQR_line_MHz": 0.148}, "H4": {"Vzz_1e21_V_per_m2": 2.85, "asymmetry": 0.06, "isotope": "2H", "quadrupole_coupling_size_MHz": 0.197, "highest_NQR_line_MHz": 0.151}, "H5": {"Vzz_1e21_V_per_m2": 2.76, "asymmetry": 0.08, "isotope": "2H", "quadrupole_coupling_size_MHz": 0.19, "highest_NQR_line_MHz": 0.147}, "H6": {"Vzz_1e21_V_per_m2": 2.79, "asymmetry": 0.06, "isotope": "2H", "quadrupole_coupling_size_MHz": 0.193, "highest_NQR_line_MHz": 0.148}, "H7": {"Vzz_1e21_V_per_m2": 2.89, "asymmetry": 0.06, "isotope": "2H", "quadrupole_coupling_size_MHz": 0.2, "highest_NQR_line_MHz": 0.153}, "N": {"Vzz_1e21_V_per_m2": -9.94, "asymmetry": 0.36, "isotope": "14N", "quadrupole_coupling_size_MHz": 4.91, "highest_NQR_line_MHz": 4.13}, "Br": {"Vzz_1e21_V_per_m2": 76.2, "asymmetry": 0.12, "Vzz_axis": "towards a neighbouring C", "isotope": "79Br", "quadrupole_coupling_size_MHz": 569, "highest_NQR_line_MHz": 285}}}, "ground_state": {"method": "r²SCAN+rVV10", "program": "dft", "energy_above_hull_meV_per_atom": 289, "magnetic_order": "none"}, "notes_on_the_results": {"notes": ["Among the atoms of Br, Vzz lies along 4 different directions.", "By Löwdin's projections, Br's p orbital along the axis of Vzz holds 1.19 electrons, and the two across it 1.94 each on average. These counts move charge from anions to cations, so they compare only between sites with like neighbours, and to about 0.03 electron. In our tests such counts followed large changes of a gradient, but not always those of about 10%."]}, "run_times": {"this_property": ["r²SCAN+rVV10 single point with electric field gradients (80 atoms, 54 k-points): 38 s on 16 vCPUs (Intel Xeon).", "r²SCAN+rVV10 single point (80 atoms, 54 k-points): 1.7 min on 16 vCPUs (Intel Xeon).", "Together these used 37 vCPU-minutes."]}}